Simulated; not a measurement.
{"formula": "CuZn", "space_group": "Pm-3m", "property": "relaxed structure and formation energy", "method": {"name": "r²SCAN", "program": "dft", "known_error": "On alloys and other crystals with few anions or none in our tests, it missed measured formation enthalpies by 0.05 eV per atom and volumes by 1.5% on average. Its competing phases and elements may have used any of our builds. Put on one zero, their energies agreed within 0.13 meV per atom in nine of ten, but about one magnetic run in fifty ended in another state."}, "notes": ["The hull is built from a list of measured and predicted phases of these elements, in the same method. Most of those were relaxed by a learned potential and then loosely by DFT, which in a few left the potential's cell as it was.", "In our tests the cohesive energies of 22 transition metals missed by 0.4 eV per atom on average, and a compound carries its elements' errors in proportion.", "The states at the Fermi level are averaged over about 0.1 eV.", "The formation energy is relative to fcc Cu and hcp Zn."], "caution": "Some of these results are doubtful; see the notes after them.", "structure": {"cell": {"a": 2.919}, "sites": [["Cu", "1a", 0, 0, 0], ["Zn", "1b", 0.5, 0.5, 0.5]], "relaxed_in": "r²SCAN", "before_relaxation": {"source": "a calculated one from the Alexandria database", "space_group": "P4/mmm", "cell": {"a": 2.732, "c": 3.5}, "sites": [["Cu", "1a", 0, 0, 0], ["Zn", "1d", 0.5, 0.5, 0.5]]}}, "values": {"formation_energy_eV_per_atom": -0.108, "energy_above_hull_meV_per_atom": 2, "cohesive_energy_eV_per_atom": 2.79, "band_gap_eV": 0.0, "states_at_fermi_level_per_eV_per_atom": 0.24, "unenhanced_sommerfeld_coefficient_mJ_per_K2_per_mol_of_atoms": 0.56, "density_g_per_cm3": 8.61, "volume_Å3_per_atom": 12.43, "magnetic_order": "none", "dimensions_of_bonding": 3, "is_polar": false, "nearest_neighbours_Å": {"Cu–Zn": 2.53}, "neighbours": {"Cu": "8 Zn at 2.53 Å and 6 Cu at 2.92 Å", "Zn": "8 Cu at 2.53 Å and 6 Zn at 2.92 Å"}, "lowest_mixture_of_other_formulas": [{"formula": "Cu5Zn8", "space_group": "I-43m", "share_of_atoms": 0.684, "formation_energy_eV_per_atom": -0.126, "structure_is_from": "the Materials Project"}, {"formula": "Cu3Zn", "space_group": "Pm-3m", "share_of_atoms": 0.316, "formation_energy_eV_per_atom": -0.076, "structure_is_by_analogy": true}], "energy_above_that_mixture_meV_per_atom": 2}, "measured": ["Measured at an unlisted temperature: a = 2.945 Å (Wyckoff, Crystal Structures, volume 1, 1963; COD 9008814). The relaxed volume is 2.6% smaller.", "The measured enthalpy of formation is −0.124 eV per atom, taken here to be of the form with space group Pm-3m (quoted by Nepal et al., arXiv:2007.11150, 2020).", "The measured bulk modulus is 116.2 GPa (quoted by Alsalmi et al., Physical Review Materials, 2018).", "The measured Debye temperature is 291 K, from heat capacity below 4.2 K (Veal and Rayne, Physical Review, 1962).", "The measured temperature of disordering is 741 K (quoted by Prasanna, arXiv:0705.4382, 2007).", "The measured elastic constants are C₁₁ = 129.1 GPa, C₁₂ = 109.7 GPa and C₄₄ = 82.4 GPa (quoted by Alsalmi et al., Physical Review Materials, 2018).", "A measured enthalpy of formation is usually for about 298 K, and from the elements in their standard states. It includes zero-point motion and the heat that the compound and its elements take up from 0 K, which a calculated formation energy leaves out.", "Measured: band gap 0 eV (metallic, no gap).", "Measured: density 8.32 g/cm³ (zhanghengite, calculated from X-ray cell).", "Measured: formation enthalpy -23.45 kJ/mol (β′, 298 K).", "Measured: formation enthalpy -23 kJ/mol.", "Measured: formation enthalpy -23.9 kJ/mol.", "Measured: volume 12.77 Å³/atom (diffraction)."], "notes_on_the_results": {"notes": ["DFT reaches this structure both by itself and after a learned potential has taken the relaxation's first steps. No distortion of lower symmetry was looked for, except any that an order of spins or orbitals brings, so the crystal may be unstable against one.", "The crystal's relaxation began in space group P4/mmm with 2 atoms in the primitive cell, and ended within 0.03 Å of the higher symmetry of space group Pm-3m.", "Learned potentials relaxed some other structures of this formula and put them higher, and DFT didn't calculate them, so one may still be lower.", "No lower state came from starting with parallel spins."]}, "run_times": {"relaxation_and_ground_state": ["The learned potential PET-MAD, first guess at the structure, which DFT may not use (2 atoms): 12 s on 4 vCPUs (AMD EPYC).", "r²SCAN single point, 8 runs (2 atoms): from 4 s (320 k-points, spin-polarised) to 8 s (2,048 k-points, spin-polarised, light settings) on 4 vCPUs (AMD EPYC), summing to 50 s.", "r²SCAN relaxation, 5 runs (2 atoms): from 7 s (1,372 k-points, 5 steps) to 48 s (8,092 k-points, 18 steps) on 4 vCPUs (AMD EPYC), summing to 1.9 min.", "r²SCAN single point with band energies (2 atoms, 1,694 k-points, bands at 661 k-points): 8 s on 4 vCPUs (AMD EPYC).", "Together these used 12 vCPU-minutes."]}}